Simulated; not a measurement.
{"formula": "ZrPt6In", "space_group": "P4/mmm", "property": "plasma frequency and Fermi velocity", "method": {"name": "r²SCAN", "program": "The DFT code and BoltzTraP2 26.3.1", "known_error": "In our tests on 28 metals, its plasma frequencies missed the measured ones by 13% in the median and were mostly too high, most of all in the magnets Fe and FeSn, at 1.7 and 2.6 times the measured."}, "notes": ["BoltzTraP2 interpolated the bands from 999 irreducible k-points. The sums over the Fermi surface are at 300 K, without spin–orbit coupling. The plasma frequency is Drude's, unscreened. All electrons are taken to have one mean free path λ, which isn't calculated. Correlations that make electrons heavier are left out."], "values": {"plasma_frequency_eV": 3.59, "rms_fermi_velocity_1e5_m_per_s": 4.06, "resistivity_times_mean_free_path_1e-16_ohm_m2": 17.6, "lowest_plasma_frequency_eV": 3.48, "highest_plasma_frequency_eV": 3.65, "resistivity_times_mean_free_path_along_best_axis_1e-16_ohm_m2": 17.5, "resistivity_times_mean_free_path_along_worst_axis_1e-16_ohm_m2": 17.8}, "structure": {"cell": {"a": 4.022, "c": 8.019}, "sites": [["Zr", "1a", 0, 0, 0], ["Pt", "1c", 0.5, 0.5, 0], ["Pt", "1d", 0.5, 0.5, 0.5], ["Pt", "4i", 0, 0.5, 0.2459], ["In", "1b", 0, 0, 0.5]], "relaxed_in": "r²SCAN", "starting_structure": "a calculated one from the Alexandria database"}, "ground_state": {"method": "r²SCAN", "program": "dft", "energy_above_hull_meV_per_atom": 0, "magnetic_order": "none"}, "notes_on_the_results": {"notes": ["The plasma frequency is 3.65 eV in the ab plane and 3.48 along c, with a root mean square of 3.59. On their own k-mesh, these sums have 0.49 states per eV and atom at the Fermi level.", "The resistivity times λ is 17.5 × 10⁻¹⁶ Ω m² in the ab plane and 17.8 along c, with a harmonic mean of 17.6."]}, "run_times": {"this_property": ["r²SCAN single point with band energies, 2 runs (8 atoms, 384 k-points): 20 s (bands at 65 k-points) and 22 s (bands at 160 k-points) on 4 vCPUs (AMD EPYC).", "r²SCAN single point with band energies, 5 runs (8 atoms, 384 k-points): from 10 s (bands at 369 k-points) to 17 s (bands at 320 k-points) on 16 vCPUs (AMD EPYC), summing to 67 s.", "BoltzTraP2, band interpolation and Boltzmann transport, 4 runs (8 atoms, 8 bands): from 7 s (65 irreducible k-points) to 16 s (999 irreducible k-points) on 4 vCPUs (Intel Xeon), summing to 38 s.", "Together these used 23 vCPU-minutes."]}}